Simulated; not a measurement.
{"formula": "NiPdF6", "space_group": "R-3", "property": "a calculation that gave no result", "of": {"calculation": "a search for hops in a learned potential", "settings": {"ion": "F", "by": "interstitial"}}, "method": {"name": "a search for hops in a learned potential, for the crystal as relaxed in r²SCAN+U (U = 2.4 eV on Ni)", "program": "UPET 0.3.1, and the DFT code"}, "notes": ["The remaining notes are on the crystal's structure and ground state.", "In our tests on five chlorides and bromides, the gap in r²SCAN with a U was up to 1.5 eV too narrow. We have tested no fluoride, whose gap may be several eV too narrow.", "r²SCAN+U can choose the wrong magnetic order, or give one to a crystal that really has none."], "structure": {"cell": {"a": 4.897, "c": 13.543}, "sites": [["Ni", "3a", 0, 0, 0], ["Pd", "3b", 0, 0, 0.5], ["F", "18f", -0.0077, 0.3449, 0.751]], "relaxed_in": "r²SCAN+U (U = 2.4 eV on Ni)", "starting_structure": "a calculated one from the Materials Cloud three-dimensional crystals database, as copied in the data set Massive Atomic Diversity"}, "ground_state": {"method": "r²SCAN+U", "program": "dft", "energy_above_hull_meV_per_atom": 0, "magnetic_order": "ferromagnetic"}, "notes_on_the_results": {"notes": ["No barrier is given for interstitial F, since the learned potential PET-OMat lets the extra F bond to another, as a neutral atom would and an ion wouldn't, so it may have missed the ion's own hops. So DFT had no sound path to calculate. The search ran in the learned potential PET-OMat, in a supercell of 64 atoms that repeats every 9.8 Å, with the crystal's lattice held. The interstitial and its saddles were then relaxed again in a cell of 256 atoms (14.5 Å), whose energies are given. The potential has no notion of charge. The interstitial can rest in several forms. Form A is a pair of F atoms 1.87 Å apart that share one F site. Form B, which is 0.01 eV higher, is a pair of F atoms 1.88 Å apart that share one F site. Form C, which is 0.09 eV higher, is a pair of F atoms 1.91 Å apart that share one F site. Form D, which is 0.13 eV higher, is at (0.16, 0.04, 0.26), with 1 Ni at 2.39 Å, 2 Pd at 2.78 to 3.18 Å, 2 F at 1.92 to 2.00 Å and 4 more F at 2.43 to 2.65 Å. Energies are counted from the interstitial's lowest form. The interstitial's lowest hops are one from form B to form B, in which 3 atoms move together, by 0.99, 0.85 and 0.85 Å, with its saddle at 0.09 eV; one from form A to form C, of 0.98 Å, at 0.11 eV; one from form A to form A, in which 3 atoms move together, by 1.54, 0.84 and 0.84 Å, at 0.18 eV; one from form B to form B, in which 3 atoms move together, by 2.00, 0.85 and 0.85 Å, at 0.25 eV; one from form B to form D, in which 2 atoms move together, by 1.51 and 0.85 Å, at 0.29 eV. Of 40 candidate hops, 23 were followed to a saddle, and 11 of those proved to be several hops in a row. The search dropped 16 of the 40 beforehand, for lying over about 5 eV halfway or for sliding to another resting place. As the potential relaxes them, without DFT, the hops that it followed to a saddle cross the crystal in the ab plane at 0.25 eV. That figure doesn't count as a value. Every barrier, place, length and energy here, but the perfect crystal's, comes from structures that the learned potential relaxed and DFT didn't. In the supercell the potential has 0.27 eV for the saddle that limits its own easiest path, and on the same structures, with no atom moved, a second potential, MACE-MPA-0, has 0.14 eV."]}, "run_times": {"this_calculation": ["The learned potential PET-OMat, relaxations and nudged elastic bands for an interstitial's hops, then single points of the smaller cell in MACE-MPA-0 (65 atoms, at least 23 paths, minima and saddles relaxed again with 257 atoms): 49 min on 16 vCPUs (Intel Xeon)."]}}